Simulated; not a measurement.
{"formula": "NaMnSb", "space_group": "P4/nmm", "property": "effective masses", "method": {"name": "r²SCAN without spin–orbit coupling or phonons, as the bare bands' conductivity masses, averaged over each edge's carriers at 300 K", "program": "The DFT code and BoltzTraP2 26.3.1", "known_error": "We have no test on magnets, whose masses depend strongly on the functional."}, "notes": ["A carrier's mass is the harmonic mean over directions.", "The distance to the next band is the least at one k-point, among the states within 0.1 eV of the edge.", "Spin–orbit coupling on its heavy atoms can change the masses markedly.", "Spin–orbit coupling splits a degenerate valence top, and can make the holes' density-of-states mass lighter.", "The moments are held in their order, which a real crystal may have lost at 300 K. Another order, even of nearly the same energy, can halve or double a heavy mass.", "The remaining notes are on the crystal's structure and ground state.", "r²SCAN can choose the wrong magnetic order, or give one to a crystal that really has none."], "caution": "Some of these results are doubtful; see the notes after them.", "structure": {"origin_choice": 2, "cell": {"a": 4.45, "c": 7.487}, "sites": [["Na", "2c", 0.25, 0.25, 0.348], ["Mn", "2a", 0.75, 0.25, 0], ["Sb", "2c", 0.25, 0.25, 0.7798]], "relaxed_in": "r²SCAN", "starting_structure": "a calculated one from the Materials Project"}, "values": {"electron_mass_mₑ": 1.2, "electron_masses_by_direction_mₑ": {"in the ab plane": 1.1, "along c": 1.2}, "electron_density_of_states_mass_mₑ": 2.3, "effective_density_of_conduction_states_at_300_K_per_cm3": 8.7e+19, "conduction_bottom_at": "M", "distance_to_the_next_conduction_band_of_its_spin_eV": 0.0, "hole_mass_mₑ": 0.63, "hole_masses_by_direction_mₑ": {"in the ab plane": 0.44, "along c": 4.9}, "hole_density_of_states_mass_mₑ": 2.4, "effective_density_of_valence_states_at_300_K_per_cm3": 9.1e+19, "valence_top_at": "Γ", "distance_to_the_next_valence_band_of_its_spin_eV": 0.0}, "ground_state": {"method": "r²SCAN", "program": "dft", "energy_above_hull_meV_per_atom": 0, "magnetic_order": "antiferromagnetic"}, "notes_on_the_results": {"notes": ["Two bands of one spin meet at the conduction bottom.", "Two bands of one spin meet at the valence top.", "The remaining notes are on the crystal's structure and ground state.", "Without a U, the gap in r²SCAN of a compound with moments on an open d shell can be several times too narrow."]}, "run_times": {"this_property": ["r²SCAN single point with band energies, 2 runs (6 atoms, 294 k-points, spin-polarised): 16 s (bands at 1 k-point) and 23 s (bands at 50 k-points) on 4 vCPUs (AMD EPYC).", "r²SCAN single point with band energies, 5 runs (6 atoms, 294 k-points, spin-polarised): from 14 s (bands at 251 k-points) to 20 s (bands at 228 k-points) on 16 vCPUs (AMD EPYC), summing to 89 s.", "BoltzTraP2, band interpolation and Boltzmann transport (6 atoms, 10 bands, 738 irreducible k-points): 30 s on 4 vCPUs (AMD EPYC).", "Together these used 28 vCPU-minutes."]}}